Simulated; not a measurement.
{"formula": "CaSnO3", "space_group": "Pnma", "property": "the elastic constants, and the bulk, shear and Young's moduli", "method": {"name": "small strains, starting from the crystal as relaxed in RPBE", "program": "our DFT code", "run_in": "RPBE", "as_run": ["Our DFT code strained the relaxed crystal, in RPBE."], "in_general": "The cell is strained slightly along each independent direction, its atoms are relaxed, and the elastic constants are read from the stresses, in the ground state's own method and magnetic order. The moduli are Hill's means for a dense polycrystal at 0 K. They say how a perfect crystal gives at first, and nothing of when it yields or breaks. Our DFT code, VASP or ABINIT gives the forces and stresses, and our own scripts fit the constants to them. Outside our DFT code they also relax the atoms, and they correct VASP's stress for its cutoff."}, "notes": ["Our DFT code strained the relaxed crystal, in RPBE."], "values": {"bulk_modulus_in_GPa": 131, "shear_modulus_in_GPa": 74, "Young's_modulus_in_GPa": 187}, "structure": {"cell": {"a": 5.797, "b": 8.073, "c": 5.63}, "sites": [["Ca", "4c", 0.0523, 0.25, 0.486], ["Sn", "4a", 0, 0, 0], ["O", "4c", 0.4583, 0.25, 0.6059], ["O", "8d", 0.2011, 0.5559, 0.6978]], "relaxed_in": "RPBE", "starting_structure": "a measured one from the Crystallography Open Database"}, "notes_on_the_results": {"notes": ["Elastic constants in GPa (atoms relaxed under strains of about 1%, x along a and y in the plane of a and b): C₁₁ = 246, C₁₂ = 78.9, C₁₃ = 89.1, C₂₂ = 224, C₂₃ = 78.2, C₃₃ = 221, C₄₄ = 67.5, C₅₅ = 72.8, C₆₆ = 82.2.", "A polycrystal, by Hill's mean: bulk modulus 131 GPa, shear modulus 73.9 GPa, Young's modulus 187 GPa, Poisson's ratio 0.26."]}, "run_times": {"this_calculation": ["Our DFT code, RPBE relaxation in a fixed cell for the elastic constants, 6 runs (20 atoms, 72 k-points): from 7 s (3 steps) to 13 s (4 steps) on 16 vCPUs, summing to 64 s.", "Our DFT code, RPBE relaxation in a fixed cell for the elastic constants (20 atoms, 72 k-points, 3 steps): 23 s on 4 vCPUs (Intel Xeon).", "Together these used 19 vCPU-minutes."]}}